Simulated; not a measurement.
{"formula": "Ca3Ag7Al2", "space_group": "R-3m", "property": "orbital make-up of the electronic states", "method": {"name": "r²SCAN, with Löwdin's projections of the states", "program": "our DFT code", "known_error": "In our tests on 61 crystals, our DFT code and VASP agreed within 0.05 eV on a centre and 1 point on a share nine times in ten, but another choice of orbitals often changes a share by 10 to 60% of itself, and typically moves a centre by 0.1 eV, or by 0.3 for an early metal's d and 0.7 for a metal's p."}, "notes": ["Our DFT code projects the states on free atoms' orbitals, made orthogonal by Löwdin's method, and our own script averages over energy, so counts and shares are approximate.", "A shell's centre is the mean energy of the middle 80% of its filled states, over all its element's atoms, and its marks are the means around their 10% and 90% points. Its count includes its share of the bonds, so a formally empty shell has one too.", "Energies are from the Fermi level, and states are counted down to −12 eV, or −17 for Al 3p. A shell may have gaps between its marks, so its centre is a mean and needn't be a level. Weight in a distant band can pull a mark far out, and the centre too.", "Densities of states are of both spins, and are converged to about 5%, except beside narrow peaks and in dips. Those at the Fermi level are averaged over about 0.1 eV, so beside a steep edge they take in its tail.", "The empty d shell of Ca is projected on for the shares, and not for the counts.", "The d shell of Ca is wide enough to take in part of the neighbours' states, so its weight at the Fermi level can be too high."], "caution": "Some of these results are doubtful; see the notes after them.", "structure": {"cell": {"a": 5.694, "c": 26.641}, "sites": [["Ca", "3a", 0, 0, 0], ["Ca", "6c", 0, 0, 0.1415], ["Ag", "3b", 0, 0, 0.5], ["Ag", "18h", 0.1657, 0.8343, 0.2536], ["Al", "6c", 0, 0, 0.333]], "relaxed_in": "r²SCAN", "starting_structure": "a calculated one from the Alexandria database"}, "values": {"filled_shells": {"Ag 4d": {"electrons_per_atom": 9.8, "centre_eV": -5.21, "lower_mark_eV": -6.3, "upper_mark_eV": -4.2}, "Al 3p": {"electrons_per_atom": 2.7, "centre_eV": -3.04, "lower_mark_eV": -6.5, "upper_mark_eV": -0.4}}, "states_at_the_fermi_level_per_eV_per_atom": 0.4, "mean_states_per_eV_per_atom_in_ranges_from_the_fermi_level": {"−1.5 to 0 eV": 0.36, "−0.3 to 0 eV": 0.45, "0 to 0.3 eV": 0.46, "0 to 1.5 eV": 0.44}, "shares_at_the_fermi_level_percent": {"Ca 3d": 28, "Al 3p": 19, "Ag 4d": 7, "the rest": 46}, "states_at_the_fermi_level_per_eV_per_atom_of_its_element": {"Ca 3d": 0.45, "Ag 4d": 0.045, "Al 3p": 0.46}}, "ground_state": {"method": "r²SCAN", "program": "our DFT code", "energy_above_hull_meV_per_atom": 28, "magnetic_order": "none"}, "notes_on_the_results": {"notes": ["Within 1.5 eV of the Fermi level the density of states, per eV and atom and averaged over about 0.1 eV, is highest (0.51) at +0.35 eV. Within 1.5 eV of the Fermi level it is lowest (0.27) at −0.75 eV.", "The rest of the states lies in shells that aren't named, such as most elements' outer s, or in no orbital, as between the atoms. At the Fermi level it is so large that the named shells are a poor description. Most metals' empty p shells aren't projected on, so their neighbours' counts and shares take in part of that weight."]}, "run_times": {"this_property": ["Our DFT code, r²SCAN single point with density of states, 2 runs (12 atoms, 8×8×8 k-mesh, 14×14×14 k-mesh for the density of states): 37 to 38 s each on 16 vCPUs (AMD EPYC).", "Of these, the runs added for the analysis of the shells (methods run: r²SCAN) used 9.9 vCPU-minutes.", "Of these, the runs added for the analysis of the Fermi level (methods run: r²SCAN) used 10 vCPU-minutes.", "A calculation may also rest on runs that weren't added for it."]}}